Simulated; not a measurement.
{"formula": "Y2Ni3Al5", "space_group": "Cmc2_1", "property": "orbital make-up of the electronic states", "method": {"name": "r²SCAN, with Löwdin's projections of the states", "program": "our DFT code", "known_error": "In our tests on 61 crystals, our DFT code and VASP agreed within 0.05 eV on a centre and 1 point on a share nine times in ten, but another choice of orbitals often changes a share by 10 to 60% of itself, and typically moves a centre by 0.1 eV, or by 0.3 for an early metal's d and 0.7 for a metal's p."}, "notes": ["Our DFT code projects the states on free atoms' orbitals, made orthogonal by Löwdin's method, and our own script averages over energy, so counts and shares are approximate.", "A shell's centre is the mean energy of the middle 80% of its filled states, over all its element's atoms, and its marks are the means around their 10% and 90% points. Its count includes its share of the bonds, so a formally empty shell has one too.", "Energies are from the Fermi level, and states are counted down to −12 eV, or −17 for Y 4d and Al 3p. A shell may have gaps between its marks, so its centre is a mean and needn't be a level. Weight in a distant band can pull a mark far out, and the centre too.", "Densities of states are of both spins, and are converged to about 5%, except beside narrow peaks and in dips. Those at the Fermi level are averaged over about 0.1 eV, so beside a steep edge they take in its tail.", "The rest of the states lies in shells that aren't named, such as most elements' outer s, or in no orbital, as between the atoms. Most metals' empty p shells aren't projected on, so their neighbours' counts and shares take in part of that weight.", "The d shell of Y is wide enough to take in part of the neighbours' states, so its weight in the filled states and at the Fermi level can be too high."], "structure": {"cell": {"a": 4.126, "b": 24.466, "c": 6.518}, "sites": [["Y", "4a", 0, 0.022, 0], ["Y", "4a", 0, 0.3252, 0.0523], ["Ni", "4a", 0, 0.1096, 0.7492], ["Ni", "4a", 0, 0.2719, 0.5653], ["Ni", "4a", 0, 0.4504, 0.7867], ["Al", "4a", 0, 0.098, 0.3681], ["Al", "4a", 0, 0.2076, 0.8643], ["Al", "4a", 0, 0.2131, 0.2608], ["Al", "4a", 0, 0.3709, 0.5284], ["Al", "4a", 0, 0.4439, 0.17]], "relaxed_in": "r²SCAN", "starting_structure": "a calculated one from the Alexandria database"}, "values": {"filled_shells": {"Y 4d": {"electrons_per_atom": 2.3, "centre_eV": -2.45, "lower_mark_eV": -5.7, "upper_mark_eV": -0.4}, "Ni 3d": {"electrons_per_atom": 8.9, "centre_eV": -2.03, "lower_mark_eV": -3.1, "upper_mark_eV": -1.1}, "Al 3p": {"electrons_per_atom": 2.2, "centre_eV": -3.01, "lower_mark_eV": -6.6, "upper_mark_eV": -0.5}}, "states_at_the_fermi_level_per_eV_per_atom": 0.45, "mean_states_per_eV_per_atom_in_ranges_from_the_fermi_level": {"−1.5 to 0 eV": 0.66, "−0.3 to 0 eV": 0.51, "0 to 0.3 eV": 0.48, "0 to 1.5 eV": 0.33}, "shares_at_the_fermi_level_percent": {"Al 3p": 36, "Y 4d": 27, "Ni 3d": 24, "the rest": 12}, "states_at_the_fermi_level_per_eV_per_atom_of_its_element": {"Y 4d": 0.61, "Ni 3d": 0.36, "Al 3p": 0.33}}, "ground_state": {"method": "r²SCAN", "program": "our DFT code", "energy_above_hull_meV_per_atom": 101, "magnetic_order": "none"}, "notes_on_the_results": {"notes": ["Within 1.5 eV of the Fermi level the density of states, per eV and atom and averaged over about 0.1 eV, is highest (0.99) at the lower end of that range. Within 1.5 eV of the Fermi level it is lowest (0.22) at +1.15 eV."]}, "run_times": {"this_property": ["Our DFT code, r²SCAN single point with density of states (20 atoms, 486 k-points, 2,560-point k-mesh for the density of states): 6.5 min on 16 vCPUs (Intel Xeon)."]}}